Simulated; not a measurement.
{"step": "RhCl(CO)2* → Rh(CO)2* + Cl*", "covered_by": "H*, 20 in the cell, or 12.6 a nm²", "face": "MnP-type RhSi(011)", "about": "Part of a network of reactions for the thermal atomic layer deposition of RhSi on itself. The slab was cut from the crystal at rev-vdW-DF2's lattice (a = 5.570, b = 3.107, c = 6.393 Å), and is 7.0 Å thick, with its lowest 50% of atoms held and Si outermost. In rev-vdW-DF2 it had the lowest surface energy of 38 endings of 9 low-index faces that aren't polar, each in its smallest cell, at chemical potentials midway between those of the film's equilibria with its two neighbouring solids. In rev-vdW-DF2's tests of this slab with Cl, CO and an adatom, a finer k-mesh than the energies' moved an energy of adsorption by up to 0.02 eV (1.2%), and more held layers by 0.05 eV (3.8%), where the percentages are of those energies' mean size. The film is taken to be this form of the crystal, though it may grow in another, or be amorphous.", "method": "Plane-wave PAW DFT in our DFT code. rev-vdW-DF2 made the structures and vibrations, from starts that learned potentials proposed, and r²SCAN+rVV10, optB88-vdW and RPBE are single points on those structures. optB88-vdW is close kin to rev-vdW-DF2, so their agreement shows little. RPBE has no dispersion, so it binds large fragments too weakly, to the slab and to each other. A star marks what is adsorbed. Energies are electronic, with no zero-point energy unless they say so. PET-MAD ran with D3 dispersion. The slab is Rh48Si48, with its lowest 48 atoms held, in a cell of 1.58 nm² by 25 Å, with a dipole correction. Its k-mesh is 2×2 shifted for structures and 2×2 shifted for energies, which are extrapolated from a Gaussian smearing of 0.2 eV. Each energy had a search for lower electronic states. rev-vdW-DF2's also tested for a magnet, and the other methods have spin only where it found one. In a bond or a structure the slab's atoms are marked (s) and the layer's (l), and z is from the slab's highest atom under the layer alone. Atoms count as bonded within 1.22 times the sum of their covalent radii plus 0.1 Å, and hollows of different stacking aren't told apart. Wavenumbers are with the slab held still, so by the reduced mass the stretch of a bond to one of its atoms is too low, by up to about half where that atom is much the lighter. The layer is held still too, so the stretch of a heavy atom's bond to one of its light atoms can be several times too low. The layer's copies are spectators, and whatever the equation names is added to them. Every structure has that same count, which stay whole on the slab but are arranged anew, and its energy is taken against the layer alone, as its own search arranged it, which needn't be the lowest way. What is added can squeeze the spectators into the rest of a small cell, which can cost more than on a wide face at this coverage. Only a metal atom that is added, bare or in a complex, may bond to spectators, and not if one of its ligands is their like. Any other bond to one counts as another species, and so as another step. Whether such a layer would form, or last at a process's temperature, isn't tested here. Each reactant and product is at its lowest found, in a cell of its own with the whole layer. But RhCl(CO)2* was sought by landing the free molecule, so a lower form may lie behind a barrier. A path may pass through such a form, and the values still count from the given one.", "the_layer_alone_in_rev-vdW-DF2": {"copies_by_their_bonds": {"H to 1 Rh": 12, "H to 1 Si": 8}}, "search": "The learned potential PET-MAD began 18 scans and 40 guesses with the bonds half made, tried tops in 64 further arrangements of the spectators, and refined the lowest. DFT tried 2 of its lowest paths, and a lower one may exist. Moves between sites, of the spectators too, are taken to be faster than the step.", "known_errors": ["Against 15 barriers of small molecules on Ru, Rh, Ir and NiAl, derived from measurements (three are those of functionals that match molecular beams, one of them RPBE), the mean absolute error was 0.41 eV (46% of the mean size) in rev-vdW-DF2, 0.50 (55%) in r²SCAN+rVV10, 0.35 (39%) in optB88-vdW and 0.16 (18%) in RPBE. On average rev-vdW-DF2 put the 7 from the gas 0.56 eV (77%) too low, the 5 splittings on the surface 0.29 eV (31%) too low and the 3 recombinations 0.28 eV (22%) too high. In rev-vdW-DF2, 29 differences between them of over 0.2 eV (0.87 on average) were 58% off, and 86% had the right sign. So rev-vdW-DF2 missed our pass mark (0.2 eV and 25%, with differences under 50% off and 85% right in sign). RPBE met it. Trends between faces are barely tested. No measured case had a halogen, a precursor or a large ligand, or was on Mo or a silicide.", "In all 26 whole reactions that were checked against tabulated enthalpies (of metal halides, carbonyls and RuO₄), all four methods put the way from the gaseous precursor to the film too far uphill, by a mean 1.6 to 1.9 eV a molecule (47% to 57% of the mean size). Their spread doesn't show this error, and how it's shared among the steps is unknown.", "That check is of clean faces. Among spectators only two values were checked, water's binding among O on Ru and CO's barrier to burning among O on Rh (with 0.44 of a layer, against the measured 0.5), and the mean absolute error was 0.18 eV (20% of the mean size) in rev-vdW-DF2, 0.33 (37%) in r²SCAN+rVV10, 0.18 (21%) in optB88-vdW and 0.27 (30%) in RPBE. These are too few for a pass.", "A lower arrangement may exist. A fragment that is no step's reactant has seldom had such a start.", "Of 161 random states and tops on covered faces, a search twice as long from another seed found one lower by over 0.1 eV for 29 (18%), by 1.12 eV at most, and only a higher one for 25. It found one for 1 of the 2 that had none.", "In 14 random cases with no spin in the narrower cells, VASP's r²SCAN+rVV10 gave the saddles' heights over their two ends within 0.008 eV of this program's on average (1.0% of their mean size), and 0.04 eV at worst."], "outcome": "The top is a saddle that was converged on DFT's forces, with a negative curvature along its mode. DFT relaxations from its two sides gave the structures before and after it. Those could stop at 0.05 eV/Å, so either may be a shelf and no true minimum.", "top_above_the_reactants_eV": {"covered": {"rev-vdW-DF2": 0.36, "r²SCAN+rVV10": 0.53, "optB88-vdW": 0.34, "RPBE": 0.71, "range": "0.37 eV, 76% of their mean size (0.19 eV without RPBE)"}, "clean": {"rev-vdW-DF2": 0.17, "r²SCAN+rVV10": 0.21, "optB88-vdW": 0.09, "RPBE": 0.06}}, "top_above_the_free_molecule_eV": {"covered": {"rev-vdW-DF2": -2.04, "r²SCAN+rVV10": -2.05, "optB88-vdW": -1.94, "RPBE": -0.37, "range": "1.68 eV, 105% of their mean size (0.11 eV without RPBE)", "signs": "agree"}, "clean": {"rev-vdW-DF2": -3.36, "r²SCAN+rVV10": -3.62, "optB88-vdW": -3.36, "RPBE": -1.94}}, "rise_of_the_top_from_the_clean_face_eV": {"rev-vdW-DF2": 1.31, "r²SCAN+rVV10": 1.56, "optB88-vdW": 1.42, "RPBE": 1.58, "range": "0.27 eV, 18% of their mean size (0.25 eV without RPBE)", "signs": "agree"}, "entrance": "PET-MAD pressed the molecule through the layer onto the slab and lifted it off in several ways, and DFT relaxed only the highest point of the lowest one or two, with the height of its centre held and springs that keep its bonds from stretching far, which can raise it. A point whose layer then moved by over 0.8 Å is passed over, so the easiest way in may be lower. It lay 4.4 Å from the slab, and at -0.20 eV against the free molecule in rev-vdW-DF2. So no clear barrier over the gas was seen, but the potential may hide one further in. The layer moved by up to 0.3 Å in that relaxation, so a point further in may lie higher.", "rates": {"about": "By transition-state theory, at kT/h over the highest in free energy of the top and the two sides, with no tunnelling, diffusion or count of equivalent paths. Where two fragments meet, a constant is per site, and is to be multiplied by both coverages. The adsorbate's atoms vibrate harmonically on a rigid slab, with imaginary modes and those under 50 cm⁻¹ raised to that, which understates the entropy of what is loosely bound. They leave out the layer's own vibrations and the entropy of its arrangements. The products apart have no energy here, so no rise to them is counted.", "°C": [200, 300, 400], "forward": {"rev-vdW-DF2_zero_point_change_to_the_top_eV": -0.03, "rev-vdW-DF2_prefactor_over_the_top_at_300_°C_per_s": "1.7e+12", "log10_rate_constant_per_s": {"rev-vdW-DF2": [8.7, 9.4, 9.8], "r²SCAN+rVV10": [6.9, 7.9, 8.5], "optB88-vdW": [9.0, 9.5, 10.0], "RPBE": [5.0, 6.3, 7.2], "range": [4.0, 3.2, 2.8], "range_without_RPBE": [2.1, 1.6, 1.5]}}, "from_the_gas": {"about": "Of an ideal gas that is trapped at every collision, and then either leaves or takes this step, on 15 sites a nm². It assumes a free way to where the path begins, which may be a ready hole in the layer, so the real chance may be orders of magnitude lower.", "collisions_per_site_and_s_at_10_Pa": [5800.0, 5300.0, 4900.0], "log10_chance_per_collision_if_the_way_in_is_free": {"rev-vdW-DF2": [0.0, 0.0, 0.0], "r²SCAN+rVV10": [0.0, 0.0, 0.0], "optB88-vdW": [0.0, 0.0, 0.0], "RPBE": [-2.2, -2.7, -3.0], "range": [2.2, 2.7, 3.0], "range_without_RPBE": [0.0, 0.0, 0.0]}}}, "in_rev-vdW-DF2": {"apart": {"RhCl(CO)2*": "Rh to 2 Rh and 2 Si; Cl to 1 Si; Rh to a spectator's H"}, "along_the_path": {"before": {"eV_against_the_top_on_the_structures_mesh": -0.08, "parting_Rh1–Cl6_Å": 2.62, "bonded": "Rh to 4 Rh and 2 Si; C to 1 Rh; Cl to 1 Si; Rh to a spectator's H"}, "top": {"eV_against_the_top_on_the_structures_mesh": 0.0, "parting_Rh1–Cl6_Å": 3.03, "bonded": "Rh to 4 Rh and 2 Si; C to 1 Rh; Cl to 1 Si; Rh to a spectator's H"}, "after": {"eV_against_the_top_on_the_structures_mesh": -0.26, "parting_Rh1–Cl6_Å": 3.55, "bonded": "Rh to 3 Rh and 2 Si; C to 1 Rh; Cl to 1 Si; Rh to a spectator's H"}}, "at_the_top": {"bonds_to_the_slab_Å": {"Rh1–Si(s)": [2.42, 2.5], "Rh1–Rh(s)": [2.75, 2.88, 2.92, 3.01], "C4–Rh(s)": [2.17], "Cl6–Si(s)": [2.13]}, "own_bonds_Å": {"Rh1–C2": 1.92, "C2–O3": 1.15, "Rh1–C4": 1.99, "C4–O5": 1.17}, "bader_charge_e": -0.97, "bader_charges_e": {"Rh1": 0.06, "C2": 0.99, "O3": -1.09, "C4": 0.83, "O5": -1.08, "Cl6": -0.67}, "work_function_eV": {"the_layer_alone": 5.13, "with_it": 5.38}, "wavenumbers_cm-1": "74i 55 75 90 101 122 126 143 184 253 299 310 351 411 416 437 1846 2018", "to_the_nearest_spectators_Å": ["Rh1–H(l) 1.89", "O5–H(l) 2.66", "O5–H(l) 2.88"], "structure_Å": "Rh1 0.00 0.00 0.77; C2 -0.42 1.14 2.25; O3 -0.62 1.80 3.17; C4 -1.07 -1.63 1.15; O5 -1.66 -2.20 1.99; Cl6 2.19 -1.44 2.29; Si(s) -0.06 0.05 -1.73; Rh(s) -2.37 -0.22 -1.08; Rh(s) 1.96 1.21 -1.04; Rh(s) -0.71 2.25 -0.89; Rh(s) -0.34 -2.24 -0.80; Si(s) 1.97 -1.28 0.18; H(l) 1.40 1.26 0.57; H(l) -4.17 -1.50 1.49; H(l) -2.05 -4.64 0.52"}}, "doubts": ["Some of these results are doubtful; see the notes after them."], "notes_on_the_results": {"doubts": ["On PET-MAD 7 of 56 starts of RhCl(CO)2* broke up, so it may split where it reaches the slab, as most of those starts put it in a ready hole in the layer. Its state is only the lowest that stayed whole.", "On PET-MAD 30 of 112 starts of RhCl(CO)2* on the clean face broke up, so it may split as it lands. Its state is only the lowest that stayed whole."]}, "run_times": ["a search for a fragment's layers with the learned potential PET-MAD (134 atoms): 4,256 s on 16 vCPUs (AMD EPYC).", "anneals by molecular dynamics, and relaxations with a learned potential, and not DFT (116 atoms): 100 s on one shared H100.", "relaxations with a learned potential, and not DFT (116 atoms): 1 s on one shared H100.", "rev-vdW-DF2 relaxation of a slab in our DFT code, 5 runs (116 atoms): 66 to 145 s each on 16 vCPUs (AMD EPYC, Intel Xeon).", "rev-vdW-DF2 single point on a slab in our DFT code, with a search for lower electronic states, 4 runs (116 to 122 atoms): 105 to 431 s each on 16 vCPUs (AMD EPYC, Intel Xeon).", "a search for a fragment's poses with the learned potential PET-MAD (102 atoms): 1,365 s on 16 vCPUs (AMD EPYC).", "a search for a step's saddles with the learned potential PET-MAD, 2 runs (102 to 122 atoms): 859 to 2,473 s each on 16 vCPUs (AMD EPYC).", "a search for a fragment's poses among spectators with the learned potential PET-MAD (122 atoms): 985 s on 16 vCPUs (Intel Xeon).", "rev-vdW-DF2 search for a saddle and its ends in our DFT code, with the learned potential PET-MAD choosing the steps (122 atoms): 1,650 s on 16 vCPUs (Intel Xeon).", "r²SCAN+rVV10 single point on a slab in our DFT code, with a search for lower electronic states, 2 runs (116 to 122 atoms): 126 to 198 s each on 16 vCPUs (AMD EPYC).", "optB88-vdW single point on a slab in our DFT code, with a search for lower electronic states, 2 runs (116 to 122 atoms): 51 to 157 s each on 16 vCPUs (AMD EPYC, Intel Xeon).", "RPBE single point on a slab in our DFT code, with a search for lower electronic states, 2 runs (116 to 122 atoms): 32 to 107 s each on 16 vCPUs (AMD EPYC, Intel Xeon).", "rev-vdW-DF2 force constants of an adsorbate by finite differences in our DFT code (122 atoms): 2,542 s on 16 vCPUs (Intel Xeon)."]}